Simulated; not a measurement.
{"formula": "BaIr2Cu", "space_group": "R3m", "property": "surface energy and work function", "of": {"face": "(0 0 0 1)", "terminations": ["half a plane of Ba, with Cu at 2.52 Å beneath it as cut", "half a plane of Ba, with Ir at 2.48 Å beneath it as cut"]}, "method": {"name": "r²SCAN on a slab", "program": "dft", "known_error": "In our r²SCAN tests on four faces of Fe and Ni, work functions were 0.25 to 1.0 eV too low, and Fe's mean surface energy matched measurement; other magnets' are untested."}, "notes": ["The slab was started in the crystal's magnetic order, and no other was tried at the face.", "The surface stress is rough: in our test on one face of a metal, it went from 0.8 to 1.9 N/m with the mesh and the thickness.", "The moments are sizes, for each element's outermost atoms, however deep those lie. Each is within a sphere whose radius is about 0.4 of its atom's shortest bond, so a change in that bond at the face changes the value by that alone.", "The cut leaves half of one plane on each side, and a face that ends in a whole plane can have very different values.", "The cut breaks 30.3 Ba–Ir (3.07 to 3.88 Å) and 12.1 Ba–Cu (3.03 to 3.56 Å) bonds per nm², for the two new faces together.", "The slab's two sides differ, so its energy and stress are their means, and any pair of numbers is in the order of the terminations.", "The slab is bare and stoichiometric. A learned potential (PET-OMat) chose its cut and starting positions, from which r²SCAN relaxed it, with its middle held. A reconstruction may have been missed, and no other thickness was tried.", "The values leave out spin–orbit coupling.", "The remaining notes are on the crystal's structure and ground state.", "The magnetic orders were compared without spin–orbit coupling, which is strong on Ir, and can change which is lowest.", "r²SCAN can give a metal moments that are too large, or that the real one lacks, and can choose the wrong order."], "caution": "The crystal's structure or ground state is in some doubt; see the notes after the results.", "values": {"mean_surface_energy_J_per_m2": 0.91, "work_function_eV": [2.14, 1.68], "mean_tensile_surface_stress_averaged_over_directions_N_per_m": 0.8, "outer_atoms_move_out_from_slab_middle_A": [{"Ba": -0.36}, {"Ba": -0.33}], "moment_within_spheres_of_topmost_atoms_μB": [{"Ir": 0.53}, {"Ir": 0.5}], "their_moment_within_spheres_in_the_crystal_μB": [{"Ir": 0.51}, {"Ir": 0.49}]}, "structure": {"cell": {"a": 4.368, "c": 16.655}, "sites": [["Ba", "3a", 0, 0, 0], ["Ir", "3a", 0, 0, 0.1844], ["Ir", "3a", 0, 0, 0.5105], ["Cu", "3a", 0, 0, 0.8178]], "relaxed_in": "r²SCAN", "starting_structure": "a calculated one from the Alexandria database", "slab": {"atoms": 24, "thickness_A": 16.7, "surface_cell": {"a": 4.37, "b": 7.56, "gamma": 90.0}}}, "ground_state": {"method": "r²SCAN", "program": "dft", "energy_above_hull_meV_per_atom": 44, "magnetic_order": "ferromagnetic", "kind_of_order_is_decided_in_this_method": false}, "notes_on_the_results": {"notes": ["Another cut of this face gives 1.0 J/m², as the mean of its two sides.", "The remaining notes are on the crystal's structure and ground state.", "The magnetic order is undecided, since the lowest states are too close to rank with confidence."]}, "run_times": {"this_property": ["The learned potential PET-OMat, first guess at the structure, which DFT may not use (4 atoms): 14 s on 4 vCPUs (AMD EPYC).", "The learned potential PET-OMat, screening and relaxations of candidate slabs, 3 runs (at most 96 atoms): from 25 s (1 face) to 2.0 min (13 faces) on 16 vCPUs, summing to 2.8 min.", "r²SCAN relaxation in a fixed cell, 7 runs (spin-polarised, cell with vacuum): from 29 s (12 atoms, 81 k-points, 5 steps) to 3.5 min (24 atoms, 30 k-points, 5 steps) on 16 vCPUs, summing to 11 min.", "r²SCAN single point, 9 runs (spin-polarised): from 32 s (12 atoms, 117 k-points, cell with vacuum) to 6.0 min (24 atoms, 63 k-points, cell with vacuum) on 16 vCPUs, summing to 16 min.", "r²SCAN single point, 2 runs (4 atoms, spin-polarised): 72 s (2,028 k-points) and 2.4 min (2,223 k-points) on 4 vCPUs (AMD EPYC).", "Together these used 8.2 vCPU-hours.", "These runs were for 6 cuts of its faces together."]}}